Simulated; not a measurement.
{"formula": "Mg4Ni3Rh", "space_group": "R-3m", "property": "electric field gradients and quadrupole couplings", "method": {"name": "r²SCAN", "program": "our DFT code", "known_error": "In our tests on 74 crystals, 83 quadrupole couplings of various elements lay typically 10% from the measured ones, and within 25% four times in five, though small ones can be far off."}, "notes": ["The gradients are for atoms at rest. Vzz is the tensor's principal value of largest size. A coupling is the size of eQVzz/h, for the isotope's tabulated quadrupole moment Q (Stone, IAEA, INDC(NDS)-0833, 2021). A site's number counts its element's sites in the structure's order."], "caution": "Some of these results are doubtful; see the notes after them.", "structure": {"cell": {"a": 4.286, "c": 20.98}, "sites": [["Mg", "6c", 0, 0, 0.1243], ["Mg", "6c", 0, 0, 0.3744], ["Ni", "3a", 0, 0, 0], ["Ni", "6c", 0, 0, 0.2507], ["Rh", "3b", 0, 0, 0.5]], "relaxed_in": "r²SCAN", "starting_structure": "a calculated one from the Alexandria database"}, "values": {"sites": {"Mg1": {"Vzz_1e21_V_per_m2": 0.27, "asymmetry": 0.0, "Vzz_axis": "along c (towards a neighbouring Ni)", "isotope": "25Mg", "quadrupole_coupling_size_MHz": 1.32, "highest_NQR_line_MHz": 0.396}, "Mg2": {"Vzz_1e21_V_per_m2": -0.27, "asymmetry": 0.0, "Vzz_axis": "along c (along its bonds to Ni and Rh)", "isotope": "25Mg", "quadrupole_coupling_size_MHz": 1.32, "highest_NQR_line_MHz": 0.395}, "Ni1": {"Vzz_1e21_V_per_m2": 0.54, "asymmetry": 0.0, "isotope": "61Ni", "quadrupole_coupling_size_MHz": 2.13, "highest_NQR_line_MHz": 1.06}, "Ni2": {"Vzz_1e21_V_per_m2": 0.09, "asymmetry": 0.0, "isotope": "61Ni", "quadrupole_coupling_size_MHz": 0.338, "highest_NQR_line_MHz": 0.169}, "Rh": {"Vzz_1e21_V_per_m2": -0.92, "asymmetry": 0.0}}}, "ground_state": {"method": "r²SCAN", "program": "our DFT code", "energy_above_hull_meV_per_atom": 50, "magnetic_order": "none"}, "notes_on_the_results": {"notes": ["The gradient at Ni1 and Ni2 is less sure than the known error says. In our repeats of gradients over 0.3 × 10²¹ V/m² that passed our other checks, our DFT code's and VASP's sizes differed by over a quarter at 17 of 48 sites of Ni and 12 of 44 of Ir, against 4% of all others.", "At Ni1, Ni2 and Rh, a coarser mesh of k-points may change the gradient by up to a quarter, or by 0.04 × 10²¹ V/m² where it is small."]}, "run_times": {"this_property": ["Our DFT code, r²SCAN single point with electric field gradients (8 atoms, 4,000 k-points): 18 s on 16 vCPUs (AMD EPYC).", "Our DFT code, r²SCAN single point with electric field gradients (8 atoms, 1,728 k-points): 23 s on 4 vCPUs (AMD EPYC).", "Together these used 6.3 vCPU-minutes."]}}